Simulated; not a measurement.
{"formula": "Pd5Au4Al4", "space_group": "I4/m", "property": "plasma frequency and Fermi velocity", "method": {"name": "r²SCAN", "program": "The DFT code and BoltzTraP2 26.3.1", "known_error": "In our tests on 28 metals, its plasma frequencies missed the measured ones by 13% in the median and were mostly too high, most of all in the magnets Fe and FeSn, at 1.7 and 2.6 times the measured."}, "notes": ["BoltzTraP2 interpolated the bands from 1076 irreducible k-points. The sums over the Fermi surface are at 300 K, without spin–orbit coupling. The plasma frequency is Drude's, unscreened. All electrons are taken to have one mean free path λ, which isn't calculated. Correlations that make electrons heavier are left out."], "values": {"plasma_frequency_eV": 5.27, "rms_fermi_velocity_1e5_m_per_s": 7.75, "resistivity_times_mean_free_path_1e-16_ohm_m2": 14.9, "lowest_plasma_frequency_eV": 4.96, "highest_plasma_frequency_eV": 5.85, "resistivity_times_mean_free_path_along_best_axis_1e-16_ohm_m2": 12.8, "resistivity_times_mean_free_path_along_worst_axis_1e-16_ohm_m2": 16.3}, "structure": {"cell": {"a": 9.791, "c": 4.144}, "sites": [["Pd", "2a", 0, 0, 0], ["Pd", "8h", 0.316, 0.4071, 0], ["Au", "8h", 0.106, 0.6163, 0], ["Al", "8h", 0.1164, 0.2295, 0]], "relaxed_in": "r²SCAN", "starting_structure": "a calculated one from the Alexandria database"}, "ground_state": {"method": "r²SCAN", "program": "dft", "energy_above_hull_meV_per_atom": 48, "magnetic_order": "none"}, "notes_on_the_results": {"notes": ["The plasma frequency is 4.96 eV in the ab plane and 5.85 along c, with a root mean square of 5.27. On their own k-mesh, these sums have 0.27 states per eV and atom at the Fermi level.", "The resistivity times λ is 16.3 × 10⁻¹⁶ Ω m² in the ab plane and 12.8 along c, with a harmonic mean of 14.9."]}, "run_times": {"this_property": ["r²SCAN single point with band energies, 8 runs (13 atoms, 320 k-points): from 10 s (bands at 56 k-points) to 27 s (bands at 320 k-points) on 16 vCPUs (AMD EPYC), summing to 2.5 min.", "BoltzTraP2, band interpolation and Boltzmann transport, 4 runs (13 atoms, 6 bands): from 10 s (56 irreducible k-points) to 15 s (1,076 irreducible k-points) on 4 vCPUs (AMD EPYC), summing to 51 s.", "Together these used 43 vCPU-minutes."]}}